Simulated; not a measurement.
{"formula": "CsRb2VCl6", "space_group": "P2_1/m", "property": "Bader charges", "method": {"name": "r²SCAN+U+rVV10 (U = 1 eV on V), with Bader's analysis of the density", "program": "our DFT code", "known_error": "In our tests on over 100 crystals, our DFT code's and VASP's mean charges of an element differed by 0.01 e in the median, and by about 0.3 e at most, in perchlorates, where our DFT code's match a calculation with all the electrons."}, "notes": ["A Bader charge is not an oxidation state: in a salt it's usually smaller, and in an alloy it also counts how the atoms share the space.", "Our own script averages the atoms' charges, and gives any maximum of the density on a bond between two like atoms of a non-metal or metalloid to those atoms.", "The remaining notes are on the crystal's structure and ground state.", "In our tests on five chlorides and bromides, the gap in r²SCAN with a U was up to 1.5 eV too narrow.", "r²SCAN+U+rVV10 can choose the wrong magnetic order, or give one to a crystal that really has none.", "With a U, an order of the d orbitals can distort a crystal far more than it really does."], "caution": "The crystal's structure or ground state is in some doubt; see the notes after the results.", "structure": {"cell": {"a": 9.075, "b": 7.066, "c": 10.812, "beta": 90.61}, "sites": [["Cs", "2e", 0.1662, 0.25, 0.2473], ["Rb", "2e", 0.6606, 0.25, 0.0421], ["Rb", "2e", 0.6634, 0.25, 0.4608], ["V", "2e", 0.3238, 0.25, 0.7479], ["Cl", "2e", 0.3172, 0.25, 0.97], ["Cl", "2e", 0.3199, 0.25, 0.5265], ["Cl", "4f", 0.1435, 0.0058, 0.7476], ["Cl", "4f", 0.4818, 0.5171, 0.2499]], "relaxed_in": "r²SCAN+U+rVV10 (U = 1 eV on V)", "starting_structure": "a calculated one from the Alexandria database"}, "values": {"mean_charges_e": {"Cs": 0.88, "Rb": 0.88, "V": 1.8, "Cl": -0.74}, "mean_basin_volumes_Å3": {"Cs": 37.3, "Rb": 27.9, "V": 9.3, "Cl": 32.0}}, "ground_state": {"method": "r²SCAN+U+rVV10", "program": "our DFT code", "energy_above_hull_meV_per_atom": 58, "magnetic_order": "antiferromagnetic", "kind_of_order_is_decided_in_this_method": false}, "notes_on_the_results": {"notes": ["The basins leave out 15% of the cell, where the density is under 0.001 electrons per bohr³.", "The remaining notes are on the crystal's structure and ground state.", "The crystal's relaxation began in space group Pmmn with 20 atoms in the primitive cell, and didn't keep that symmetry.", "The magnetic order is undecided, since the lowest states are too close to rank with confidence. The spins lie 7.1 Å or more apart and hardly couple, so they would be paramagnetic at all but the lowest temperatures."]}, "run_times": {"this_property": ["Our DFT code, r²SCAN+U+rVV10 single point with Bader charges (20 atoms, 60 k-points, spin-polarised): 2.1 min on 16 vCPUs (Intel Xeon)."]}}